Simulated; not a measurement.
{"formula": "NaPb2IO6", "space_group": "Fm-3m", "property": "refractive index and optical absorption", "method": {"name": "r²SCAN by independent particles, moved to HSE06's gap, without excitons, local fields, phonons or spin–orbit coupling", "program": "dft", "known_error": "In our tests on 54 crystals with direct gaps over 1.2 eV, it missed the refractive index measured below the gap by 3% on average, while Abbe numbers were about a quarter too high, and absorption near the edge was often only half the measured."}, "notes": ["If p, d or f levels of Pb and I form a band edge, spin–orbit coupling mixes them, which can brighten a weak or forbidden transition, though not one that parity forbids.", "The onsets share the error of HSE06's gap. In our tests on ten halides of Tl or Pb, HSE06 without spin–orbit coupling missed the measured gap by 0.3 eV on average, either way.", "In our tests on five halides of Tl or Pb, HSE06's gap with the coupling was 0.4 to 1.0 eV narrower than the measured one.", "The remaining notes are on the crystal's structure and ground state.", "A real form can lie above another if it is made at high pressure or temperature. DFT can also misrank two forms, as r²SCAN puts rutile above anatase, and hcp Co above bcc.", "The gap in r²SCAN is typically 20 to 30% too narrow, by our tests.", "With spin–orbit coupling a gap in r²SCAN is usually too narrow, so it needn't be nearer the real one than the gap without."], "caution": "Some of these results are doubtful; see the notes after them.", "structure": {"cell": {"a": 8.165}, "sites": [["Na", "4a", 0, 0, 0], ["Pb", "8c", 0.25, 0.25, 0.25], ["I", "4b", 0.5, 0.5, 0.5], ["O", "24e", 0.2707, 0, 0]], "relaxed_in": "r²SCAN", "starting_structure": "a calculated one from the Materials Project"}, "values": {"refractive_index_at_long_wavelengths": 2.16, "electronic_permittivity": 4.66, "refractive_index_at_589_nm": 2.22, "abbe_number": 26, "onset_of_direct_absorption_at_1_per_μm_eV": 4.44, "onset_above_band_gap_eV": 0.17, "onset_of_direct_absorption_at_10_per_μm_eV": 5.0, "direct_absorption_at_589_nm_per_μm": 0, "efficiency_of_an_ideal_solar_cell_0.5_μm_thick_by_direct_absorption_percent": 0.0}, "ground_state": {"method": "r²SCAN", "program": "dft", "energy_above_hull_meV_per_atom": 31, "magnetic_order": "none"}, "notes_on_the_results": {"notes": ["Every transition is moved up by 0.84 eV, which makes the least direct gap 4.27 eV, as in HSE06. That is also its band gap.", "The transition across r²SCAN's least direct gap, at X, is forbidden or nearly so: its Kane energy 2|p|²/m is under 0.01 eV. The first transition at that point whose mean Kane energy is 1 eV or more lies 0.17 eV higher.", "Up to 11 eV, the mean ε₂, smoothed by 0.1 eV, has 5 peaks, of which the lowest in energy and the most prominent are 7.8 at 5.8 eV, 9.2 at 6.4 eV, 7.1 at 7.6 eV and 3.0 at 10.8 eV.", "Spin–orbit coupling, which is left out, narrows the least direct gap by 0.41 eV, and may move the onsets by as much.", "The remaining notes are on the crystal's structure and ground state.", "The crystal lies 31 meV per atom above another structure of this formula, one from the Materials Project in space group P2_1/c."]}, "run_times": {"this_property": ["HSE06 single point (10 atoms, 4×4×4 k-mesh): 9 s on 16 vCPUs (AMD EPYC).", "r²SCAN single point with independent-particle optics (10 atoms, 5×5×5 k-mesh, 75 bands, k·p interpolation between the k-points): 23 s on 4 vCPUs (AMD EPYC).", "r²SCAN single point with independent-particle optics (10 atoms, 5×5×5 k-mesh, 1 k-point for the optics, 17 empty bands): 5 s on 4 vCPUs (AMD EPYC).", "Together these used 4.3 vCPU-minutes."]}}